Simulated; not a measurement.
{"formula": "NdRhSi2", "space_group": "Cmcm", "property": "surface energy and work function", "of": {"face": "(0 1 0)", "terminations": ["half a plane of Si, with Nd at 1.09 Å beneath it as cut", "half a plane of Si, with Si at 1.33 Å beneath it as cut"]}, "method": {"name": "r²SCAN on a slab", "program": "our DFT code", "known_error": "In our r²SCAN tests, work functions were 0.2 eV too low on average and up to 0.7 (37 faces of 16 crystals), and five elements' mean surface energies within 21% of measurement; compounds' are untested."}, "notes": ["The surface stress is rough: in our test on one face of a metal, it went from 0.8 to 1.9 N/m with the mesh and the thickness.", "The cut leaves half of one plane on each side, and a face that ends in a whole plane can have very different values.", "The cut breaks 28.1 Nd–Si (3.18 to 3.23 Å), 5.6 Si–Si (2.48 Å) and 2.8 Rh–Si (2.35 Å) bonds per nm², for the two new faces together.", "The slab's two sides differ, so its energy and stress are their means, and any pair of numbers is in the order of the terminations.", "The slab is bare and stoichiometric. A learned potential (PET-OMat) chose its cut and starting positions, from which r²SCAN relaxed it, with its middle held. A reconstruction may have been missed, and no other thickness was tried.", "The remaining notes are on the crystal's structure and ground state.", "Nd is calculated as trivalent, with its 4f electrons held in the core, so their moment and levels are left out. Its PAW file is pslibrary's, regenerated with an added f projector that was set by agreement with VASP."], "values": {"mean_surface_energy_J_per_m2": 1.71, "work_function_eV": [4.08, 5.3], "mean_tensile_surface_stress_averaged_over_directions_N_per_m": 0.3, "outer_atoms_move_out_from_slab_middle_A": [{"Si": -0.15}, {"Si": -0.06}]}, "structure": {"cell": {"a": 4.26, "b": 16.739, "c": 4.175}, "sites": [["Nd", "4c", 0, 0.1052, 0.25], ["Rh", "4c", 0, 0.3198, 0.25], ["Si", "4c", 0, 0.4602, 0.25], ["Si", "4c", 0, 0.7505, 0.25]], "relaxed_in": "r²SCAN", "starting_structure": "a calculated one from the Materials Project", "slab": {"atoms": 32, "thickness_A": 16.7, "surface_cell": {"a": 5.96, "b": 5.96, "gamma": 88.8}}}, "ground_state": {"method": "r²SCAN", "program": "our DFT code", "energy_above_hull_meV_per_atom": 6, "magnetic_order_without_4f_moments": "none"}, "notes_on_the_results": {"notes": ["Another cut of this face gives 1.67 J/m², as the mean of its two sides.", "Another cut of this face gives 1.81 J/m², as the mean of its two sides.", "Another cut of this face gives 1.66 J/m²."]}, "run_times": {"this_property": ["The learned potential PET-OMat, first guess at the structure, which DFT may not use (8 atoms): 12 s on 4 vCPUs (AMD EPYC).", "The learned potential PET-OMat, screening and relaxations of candidate slabs, 3 runs (at most 112 atoms): from 34 s (1 face) to 3.2 min (13 faces) on 16 vCPUs (AMD EPYC), summing to 4.6 min.", "Our DFT code, r²SCAN relaxation in a fixed cell, 6 runs (cell with vacuum): from 14 s (16 atoms, 81 k-points, 4 steps) to 59 s (32 atoms, 45 k-points, 6 steps) on 16 vCPUs (AMD EPYC), summing to 4.1 min.", "Our DFT code, r²SCAN single point, 11 runs: from 17 s (8 atoms, 1,352 k-points) to 62 s (32 atoms, 100 k-points, cell with vacuum) on 16 vCPUs (AMD EPYC), summing to 6.5 min.", "Together these used 4.1 vCPU-hours.", "These runs were for 6 cuts of its faces together."]}}